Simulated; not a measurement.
{"formula": "Ta2VB6", "space_group": "P6/mmm", "property": "magnetic moments under pressure", "method": {"name": "r²SCAN, from cells of slightly less and more volume with the shape and atoms relaxed, at 0 K", "program": "dft", "known_error": "In our tests of r²SCAN on three strongly magnetic metals, the net moment's fall with pressure was within 12% of the measured one in two of them, but three times too small in YFe₂, and in 29 crystals whose d ln m/d ln V was 1 or more, another meta-GGA found no magnetic order in half, and typically differed by a factor of two in the rest."}, "notes": ["The values leave out spin–orbit coupling."], "caution": "The crystal's structure or ground state is in some doubt; see the notes after the results.", "values": {"log_moment_slope_with_log_volume": null, "hydrostatic_bulk_modulus_GPa": 276}, "structure": {"cell": {"a": 3.06, "c": 9.638}, "sites": [["Ta", "2e", 0, 0, 0.3274], ["V", "1a", 0, 0, 0], ["B", "2d", "1/3", "2/3", 0.5], ["B", "4h", "1/3", "2/3", 0.1551]], "relaxed_in": "r²SCAN", "starting_structure": "a calculated one, made by putting other elements into a structure from the Materials Project or the Crystallography Open Database and relaxing it with the learned potential PET-OMat"}, "ground_state": {"method": "r²SCAN", "program": "dft", "energy_above_hull_meV_per_atom": 48, "magnetic_order": "antiferromagnetic", "kind_of_order_is_decided_in_this_method": false}, "notes_on_the_results": {"notes": ["With 2% less and more volume (steps of 0.02 in ln V), and the shape and atoms relaxed, in the same magnetic order, the pressure changes by +5.93 and −5.11 GPa, which is a bulk modulus of 276 GPa. Each 1% of volume changes a by 0.25% and c by 0.50%.", "The moments are lost when squeezed, so no slope is given. From the squeezed cell to the stretched one, the integral of the spin density's size is 0.000, 0.067 and 0.110 μB per atom.", "The remaining notes are on the crystal's structure and ground state.", "Another structure of this formula, one from Alexandria in space group P6/mmm too but with its atoms arranged differently, lies 5 meV per atom below the crystal.", "The magnetic order is undecided, since the lowest states are too close to rank with confidence. Only some starts reach its moments, and DFT often gives such a metal moments that the real one lacks, so this one's may not be real."]}, "run_times": {"this_property": ["r²SCAN relaxation in a fixed cell, 10 runs (18 atoms, 560 k-points, spin-polarised): from 19 s (3 steps) to 35 s (4 steps) on 16 vCPUs, summing to 4.4 min."]}}